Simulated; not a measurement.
{"formula": "V4RuRh3", "space_group": "Pmc2_1", "property": "Mössbauer parameters", "of": {"nucleus": "99Ru"}, "method": {"name": "r²SCAN", "program": "dft", "known_error": "In our tests its isomer shifts missed 11 measured ones by 0.06 mm/s on average, of a range of 1.9."}, "notes": ["The parameters are for atoms at rest. Velocities are for the γ ray of 89.4 keV. The coupling is eQVzz, for the excited level's tabulated quadrupole moment Q of +231 mb (Stone, IAEA, INDC(NDS)-0833, 2021).", "The hyperfine field rests on the calculated magnetic order, leaves out its orbital and dipolar parts, which can be as large, and isn't given as a value. In our tests on two oxides, with parallel spins, it was 0.9 and 2.9 times the measured one.", "The isomer shift is against Ru metal, from the density at the nucleus by a straight line that is fitted to the measured shifts of 11 sites. Four of those are complex ions, which we calculated in salts of our own choice. We haven't compared this nucleus's calculated couplings with measured ones.", "The gradients are those of the magnetic state, whose order, uneven filling of the orbitals or slight distortion can give a site a gradient or an asymmetry that the structure's symmetry forbids.", "The remaining notes are on the crystal's structure and ground state.", "r²SCAN can give a metal moments that are too large, or that the real one lacks, and can choose the wrong order."], "caution": "Some of these results are doubtful; see the notes after them.", "structure": {"cell": {"a": 5.592, "b": 4.419, "c": 8.742}, "sites": [["V", "4c", 0.2451, 0.0637, 0], ["V", "4c", 0.2451, 0.4345, 0.2127], ["Ru", "2a", 0, 0.4317, 0.4666], ["Rh", "2a", 0, 0.0725, 0.7485], ["Rh", "2b", 0.5, 0.0736, 0.7487], ["Rh", "2b", 0.5, 0.4282, 0.4649]], "relaxed_in": "r²SCAN", "starting_structure": "a calculated one from the Alexandria database"}, "values": {"sites": {"Ru": {"isomer_shift_mm_per_s": 0.09, "quadrupole_coupling_mm_per_s": 0.15, "Vzz_1e21_V_per_m2": 1.9, "asymmetry": 0.67, "Vzz_axis": "towards a neighbouring Rh", "contact_hyperfine_field_T": null}}}, "ground_state": {"method": "r²SCAN", "program": "dft", "energy_above_hull_meV_per_atom": 1, "magnetic_order": "antiferromagnetic"}, "notes_on_the_results": {"notes": ["At Ru, a coarser mesh of k-points changes the quadrupole coupling by 0.01 mm/s.", "At Ru the calculation gives a contact hyperfine field of size 4.1 T.", "By Löwdin's projections, Ru's d orbitals hold 7.38 electrons, and dxy + dx²−y² − (dxz + dyz)/2 − dz² is −0.01, with z along the axis of Vzz. These counts move charge from anions to cations, so they compare only between sites with like neighbours, and to about 0.03 electron. A positive imbalance makes Vzz more positive, but uneven p orbitals, which aren't counted, often outweigh it.", "The remaining notes are on the crystal's structure and ground state.", "The crystal's relaxation began in space group Pmma with 16 atoms in the primitive cell, and didn't keep that symmetry.", "The pattern of the opposed spins is in doubt, since the order that was lowest in rougher runs seems to lack a change of structure by which the ground state gained."]}, "run_times": {"this_property": ["r²SCAN single point with electric field gradients, 2 runs (32 atoms, spin-polarised): 4.0 min (128 k-points) and 4.0 min (240 k-points) on 16 vCPUs (Intel Xeon).", "r²SCAN single point (32 atoms, 192 k-points, spin-polarised): 5.3 min on 16 vCPUs (Intel Xeon).", "Together these used 3.6 vCPU-hours."]}}